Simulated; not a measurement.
{"formula": "SiSb", "space_group": "C2/m", "property": "spin–orbit splittings at the band edges", "method": {"name": "r²SCAN with spin–orbit coupling", "program": "dft", "known_error": "In our tests on 11 semiconductors with no atom heavier than tellurium, r²SCAN's split-off energies were typically 5% under the measured ones (in Carrier and Wei, arXiv:cond-mat/0403409), while its gaps are usually too narrow, and its spin splittings have had only one test against measurement (Sakano et al., arXiv:1205.3005)."}, "notes": ["The bands, and so the gap, were made self-consistent with spin–orbit coupling, with no atom moved.", "The crystal has an inversion, which with time reversal keeps every level twofold, so no band's spins are split.", "Coordinates of k are in the reciprocal axes of the conventional cell.", "The remaining notes are on the crystal's structure and ground state.", "Without spin–orbit coupling, a narrow gap in r²SCAN+rVV10 of a compound of Sb, Te, Hg or Tl can be too wide as well as too narrow."], "structure": {"cell": {"a": 16.973, "b": 4.007, "c": 10.246, "beta": 105.28}, "sites": [["Si", "4i", 0.0622, 0, 0.0832], ["Si", "4i", 0.2675, 0, 0.7067], ["Si", "4i", 0.3685, 0, 0.5909], ["Sb", "4i", 0.0334, 0, 0.3224], ["Sb", "4i", 0.3335, 0, 0.3285], ["Sb", "4i", 0.3489, 0, 0.9593]], "relaxed_in": "r²SCAN+rVV10", "starting_structure": "a guess, made by putting other elements into a known structure and scaling its cell"}, "values": {"r²SCAN_gap_without_the_coupling_eV": 0.72, "r²SCAN_gap_with_the_coupling_eV": 0.72, "valence_top_at": "near k = (1.06, 0.06, −0.17)", "conduction_bottom_at": "Γ", "valence_spin_splitting_meV": 0, "valence_spin_splitting_coefficient_α_eV_Å": 0, "conduction_spin_splitting_meV": 0, "conduction_spin_splitting_coefficient_α_eV_Å": 0}, "ground_state": {"method": "r²SCAN+rVV10", "program": "dft", "energy_above_hull_meV_per_atom": 105, "magnetic_order": "none"}, "notes_on_the_results": {"notes": ["Without the coupling, neither edge is a threefold level that lies clear of the other bands, so no split-off energy is given."]}, "run_times": {"this_property": ["r²SCAN single point, 2 runs (12 atoms): 10 s (36 k-points) and 17 s (120 k-points) on 4 vCPUs (AMD EPYC).", "r²SCAN single point with band energies, 2 runs (12 atoms, 81 k-points): 10 s (bands at 64 k-points) and 15 s (bands at 131 k-points) on 16 vCPUs (AMD EPYC).", "r²SCAN single point with band energies, 2 runs (12 atoms, 81 k-points): 12 s (bands at 10 k-points) and 18 s (bands at 20 k-points) on 4 vCPUs (AMD EPYC).", "r²SCAN+SOC single point with band energies (12 atoms, 60 k-points, with a search for the band edges over many further k-points): 15 s on 16 vCPUs (AMD EPYC).", "Together these used 14 vCPU-minutes."]}}